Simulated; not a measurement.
{"formula": "Ge2As2Te5", "space_group": "P-3m1", "property": "spin–orbit splittings at the band edges", "method": {"name": "r²SCAN with spin–orbit coupling", "program": "dft", "known_error": "In our tests on 11 semiconductors with no atom heavier than tellurium, r²SCAN's split-off energies were typically 5% under the measured ones (in Carrier and Wei, arXiv:cond-mat/0403409), while its gaps are usually too narrow, and its spin splittings have had only one test against measurement (Sakano et al., arXiv:1205.3005)."}, "notes": ["The bands, and so the gap, were made self-consistent with spin–orbit coupling, with no atom moved.", "The crystal has an inversion, which with time reversal keeps every level twofold, so no band's spins are split.", "Coordinates of k are in the reciprocal axes of the conventional cell.", "The remaining notes are on the crystal's structure and ground state.", "The ground state's two gaps alone don't show whether spin–orbit coupling has inverted the bands.", "With spin–orbit coupling a gap in r²SCAN+rVV10 is usually too narrow, unless the bands are inverted, so it needn't be nearer the real one than the gap without."], "caution": "Some of these results are doubtful; see the notes after them.", "structure": {"cell": {"a": 4.117, "c": 16.741}, "sites": [["Ge", "2d", "1/3", "2/3", 0.1053], ["As", "2c", 0, 0, 0.3181], ["Te", "1a", 0, 0, 0], ["Te", "2d", "1/3", "2/3", 0.4101], ["Te", "2d", "1/3", "2/3", 0.7925]], "relaxed_in": "r²SCAN+rVV10", "starting_structure": "a calculated one from the Materials Project"}, "values": {"r²SCAN_gap_without_the_coupling_eV": 0.28, "r²SCAN_gap_with_the_coupling_eV": 0.16, "valence_top_at": "near k = (0, 0.2, 0.15)", "conduction_bottom_at": "Γ", "valence_spin_splitting_meV": 0, "valence_spin_splitting_coefficient_α_eV_Å": 0, "conduction_spin_splitting_meV": 0, "conduction_spin_splitting_coefficient_α_eV_Å": 0}, "ground_state": {"method": "r²SCAN+rVV10", "program": "dft", "energy_above_hull_meV_per_atom": 30, "magnetic_order": "none"}, "notes_on_the_results": {"notes": ["In so narrow a gap the coupling may have inverted the bands, which this calculation doesn't check.", "Without the coupling, neither edge is a threefold level that lies clear of the other bands, so no split-off energy is given.", "The remaining notes are on the crystal's structure and ground state.", "In r²SCAN+rVV10, a gap as narrow as this crystal's is often half the real one, or less."]}, "run_times": {"this_property": ["r²SCAN single point, 2 runs (9 atoms): 9 s (225 k-points) and 11 s (72 k-points) on 4 vCPUs (AMD EPYC).", "r²SCAN single point with band energies, 2 runs (9 atoms, 144 k-points): 7 s (bands at 96 k-points) and 14 s (bands at 101 k-points) on 16 vCPUs.", "r²SCAN single point with band energies, 2 runs (9 atoms, 144 k-points, bands at 36 k-points): 12 to 14 s each on 4 vCPUs (AMD EPYC).", "r²SCAN+SOC single point with band energies (9 atoms, 98 k-points, with a search for the band edges): 4.2 min on 16 vCPUs (AMD EPYC).", "Together these used 76 vCPU-minutes."]}}